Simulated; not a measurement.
{"formula": "Ca2MgIr2", "space_group": "C2/c", "property": "orbital make-up of the electronic states", "method": {"name": "r²SCAN, with Löwdin's projections of the states", "program": "our DFT code", "known_error": "In our tests on 61 crystals, our DFT code and VASP agreed within 0.05 eV on a centre and 1 point on a share nine times in ten, but another choice of orbitals often changes a share by 10 to 60% of itself, and typically moves a centre by 0.1 eV, or by 0.3 for an early metal's d and 0.7 for a metal's p."}, "notes": ["Our DFT code projects the states on free atoms' orbitals, made orthogonal by Löwdin's method, and our own script averages over energy, so counts and shares are approximate.", "A shell's centre is the mean energy of the middle 80% of its filled states, over all its element's atoms, and its marks are the means around their 10% and 90% points. Its count includes its share of the bonds, so a formally empty shell has one too.", "Energies are from the Fermi level, and states are counted down to −12 eV. A shell may have gaps between its marks, so its centre is a mean and needn't be a level. Weight in a distant band can pull a mark far out, and the centre too.", "Densities of states are of both spins, and are converged to about 5%, except beside narrow peaks and in dips. Those at the Fermi level are averaged over about 0.1 eV, so beside a steep edge they take in its tail.", "The rest of the states lies in shells that aren't named, such as most elements' outer s, or in no orbital, as between the atoms. Most metals' empty p shells aren't projected on, so their neighbours' counts and shares take in part of that weight.", "The empty d shell of Ca is projected on for the shares, and not for the counts.", "The d shell of Ca is wide enough to take in part of the neighbours' states, so its weight at the Fermi level can be too high.", "These states are calculated without spin–orbit coupling, which would split Ir 5d."], "caution": "The crystal's structure or ground state is in some doubt; see the notes after the results.", "structure": {"cell": {"a": 9.796, "b": 5.671, "c": 8.049, "beta": 103.67}, "sites": [["Ca", "8f", 0.1496, 0.1416, 0.1486], ["Mg", "4e", 0, 0.6103, 0.25], ["Ir", "8f", 0.1391, 0.354, 0.5089]], "relaxed_in": "r²SCAN", "starting_structure": "a calculated one from the Alexandria database"}, "values": {"filled_shells": {"Ir 5d": {"electrons_per_atom": 8.6, "centre_eV": -2.14, "lower_mark_eV": -3.5, "upper_mark_eV": -0.8}}, "states_at_the_fermi_level_per_eV_per_atom": 0.48, "mean_states_per_eV_per_atom_in_ranges_from_the_fermi_level": {"−1.5 to 0 eV": 0.88, "−0.3 to 0 eV": 0.53, "0 to 0.3 eV": 0.64, "0 to 1.5 eV": 0.48}, "shares_at_the_fermi_level_percent": {"Ir 5d": 48, "Ca 3d": 19, "the rest": 33}, "states_at_the_fermi_level_per_eV_per_atom_of_its_element": {"Ca 3d": 0.23, "Ir 5d": 0.57}}, "ground_state": {"method": "r²SCAN", "program": "our DFT code", "energy_above_hull_meV_per_atom": 49, "magnetic_order": "ferromagnetic", "kind_of_order_is_decided_in_this_method": false}, "notes_on_the_results": {"notes": ["Within 1.5 eV of the Fermi level the density of states, per eV and atom and averaged over about 0.1 eV, is highest (2.21) at −1.45 eV. Within 1.5 eV of the Fermi level it is lowest (0.32) at +0.75 eV.", "The remaining notes are on the crystal's structure and ground state.", "Another structure of this formula, one from Alexandria in space group Immm, lies 34 meV per atom below the crystal.", "The magnetic order is undecided, since the lowest states are too close to rank with confidence. DFT often gives a metal weak moments that the real one lacks, so this one's may not be real."]}, "run_times": {"this_property": ["Our DFT code, r²SCAN single point with density of states, 2 runs (10 atoms, 245 k-points, 1,764-point k-mesh for the density of states, spin-polarised): 74 to 79 s each on 16 vCPUs (AMD EPYC).", "Of these, the runs added for the analysis of the shells (methods run: r²SCAN) used 21 vCPU-minutes.", "Of these, the runs added for the analysis of the Fermi level (methods run: r²SCAN) used 20 vCPU-minutes.", "A calculation may also rest on runs that weren't added for it."]}}